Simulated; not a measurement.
{"formula": "YAg2ScO4", "space_group": "P-3m1", "property": "Bader charges", "method": {"name": "r²SCAN, with Bader's analysis of the density", "program": "our DFT code", "known_error": "In our tests on over 100 crystals, our DFT code's and VASP's mean charges of an element differed by 0.01 e in the median, and by about 0.3 e at most, in perchlorates, where our DFT code's match a calculation with all the electrons."}, "notes": ["A Bader charge is not an oxidation state: in a salt it's usually smaller, and in an alloy it also counts how the atoms share the space.", "Our own script averages the atoms' charges, and gives any maximum of the density on a bond between two like atoms of a non-metal or metalloid to those atoms.", "The remaining notes are on the crystal's structure and ground state.", "r²SCAN puts Cu's and Ag's filled d levels too high, so such a compound's gap is typically 0.8 to 1.5 eV too narrow, and can close."], "structure": {"cell": {"a": 3.357, "c": 12.421}, "sites": [["Ag", "2d", "1/3", "2/3", 0.2561], ["Y", "1a", 0, 0, 0], ["Sc", "1b", 0, 0, 0.5], ["O", "2d", "1/3", "2/3", 0.0898], ["O", "2d", "1/3", "2/3", 0.4225]], "relaxed_in": "r²SCAN", "starting_structure": "a calculated one from the Open Quantum Materials Database"}, "values": {"mean_charges_e": {"Ag": 0.5, "Y": 2.19, "Sc": 2.12, "O": -1.33}, "mean_basin_volumes_Å3": {"Ag": 22.0, "Y": 12.0, "Sc": 8.9, "O": 14.1}}, "ground_state": {"method": "r²SCAN", "program": "our DFT code", "energy_above_hull_meV_per_atom": 41, "magnetic_order": "none"}, "run_times": {"this_property": ["Our DFT code, r²SCAN single point with Bader charges (8 atoms, 363 k-points): 11 s on 4 vCPUs (AMD EPYC)."]}}